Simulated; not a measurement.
{"formula": "LiTaO3", "space_group": "R-3", "property": "electronic permittivity and Born charges", "method": {"name": "HSE06 perturbation theory, with the ions held, on the structure from r²SCAN", "program": "dft", "known_error": "In our tests of HSE06 on 19 crystals without moments, the electronic permittivity was typically 2% from the measured one, and at worst 35% too low."}, "notes": ["The indices and the reflectance, at normal incidence, hold well below the gap and above the vibrations, and the polarisability is by Clausius and Mossotti's relation. A single permittivity is a mean over directions, and the single index and the reflectance follow from the mean electronic permittivity. The principal indices are listed lowest first, and the birefringence is their spread.", "Tensors have x along a and y in the plane of a and b, and a Born tensor is that of the atom at its site's listed position, with a row for each direction of the field.", "The structure's stability wasn't tested in HSE06.", "The values leave out spin–orbit coupling.", "The remaining notes are on the crystal's structure and ground state.", "In a wide-gap oxide of Ti, V, Nb, Ta, Mo or W, the gap in r²SCAN is typically 0 to 15% below the measured edge of absorption, by our tests."], "values": {"electronic_permittivity": 3.7, "refractive_index": 1.92, "principal_refractive_indices": [1.725, 2.017, 2.017], "birefringence": 0.292, "reflectance_below_the_gap": 0.1, "electronic_polarisability_Å3_per_formula_unit": 6.32, "electronic_permittivity_tensor": [[4.07, 0, 0], [0, 4.07, 0], [0, 0, 2.97]], "born_charges_e": [{"site": "Li", "mean": 1.3, "tensor": [[1.21, 0.01, 0], [-0.01, 1.21, 0], [0, 0, 1.47]]}, {"site": "Ta", "mean": 5.49, "tensor": [[6.57, 0.09, 0], [-0.09, 6.57, 0], [0, 0, 3.33]]}, {"site": "O", "mean": -2.26, "tensor": [[-3.39, -0.91, 0.21], [-0.84, -1.8, -0.35], [0.3, -0.3, -1.6]]}]}, "measured": ["Measured on LiTaO3 (R3c): electronic permittivity 4.75 (single crystal, at 500 nm, along c, square of index near 500 nm, not long-wavelength limit).", "Measured on LiTaO3 (R3c): electronic permittivity 4.53 (single crystal, along c, 300 K, infrared reflectivity fit).", "Measured on LiTaO3 (R3c): refractive index 2.18 (at 633 nm, zero field).", "Measured on LiTaO3 (R3c): refractive index 2.176 (single crystal, n0).", "Measured on LiTaO3 (R3c): size of the birefringence 0.006 (single crystal, at 589 nm).", "Measured on LiTaO3 (R3c): size of the birefringence 0.002 (at 632.8 nm)."], "structure": {"cell": {"a": 5.213, "c": 14.243}, "sites": [["Li", "6c", 0, 0, 0.1414], ["Ta", "6c", 0, 0, 0.3522], ["O", "18f", 0.0162, 0.3794, 0.9226]], "relaxed_in": "r²SCAN", "starting_structure": "a calculated one from the Open Quantum Materials Database"}, "ground_state": {"method": "r²SCAN", "program": "dft", "energy_above_hull_meV_per_atom": 53, "magnetic_order": "none"}, "notes_on_the_results": {"notes": ["The remaining notes are on the crystal's structure and ground state.", "The crystal lies 53 meV per atom above another structure of this formula, a measured one (COD 2101846) in space group R3c."]}, "run_times": {"this_property": ["HSE06 single point (10 atoms, 25 k-points): 4 s on 16 vCPUs (Intel Xeon).", "HSE06 DFPT permittivity and Born charges with their ground state (10 atoms, 25 k-points, further k-points of its own for the field's response): 39 s on 16 vCPUs (Intel Xeon).", "Together these used 11 vCPU-minutes."]}}